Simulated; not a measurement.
{"formula": "BaGa3", "space_group": "P6_3/mmc", "property": "optical response and colour of a metal", "method": {"name": "r²SCAN", "program": "dft", "known_error": "In our tests on 21 metals, its reflectance near 633 nm missed the measured one by 4 percentage points in the median, but by 19 to 28 in copper, TiN and AuAl₂, and in an earlier test by 38 in VN."}, "notes": ["The spectrum is that of independent particles, without local fields or spin–orbit coupling. The free electrons' damping isn't calculated, but taken as 0.1 eV. The transitions between bands are smeared by 0.1 eV, and their lifetimes, which would smooth peaks and dips, are left out.", "The lowest plasmon is taken as the first energy at which ε₁ rises through zero with an ε₂ under 2, or under 5 if that zero is sharp. The strongest peak of energy loss can lie far higher. Over 8 eV ε₁ often grazes zero, so the plasmon can be many eV wide, and another zero could have counted. Its energy hasn't been tested against measurement."], "structure": {"cell": {"a": 7.332, "c": 4.481}, "sites": [["Ba", "2c", "1/3", "2/3", 0.25], ["Ga", "6h", 0.8737, 0.7474, 0.25]], "relaxed_in": "r²SCAN", "starting_structure": "a calculated one from the Alexandria database"}, "values": {"unscreened_plasma_energy_of_free_electrons_eV": 4.19, "least_unscreened_plasma_energy_over_polarisations_eV": 2.39, "polarisation_of_plasmon_and_onset": "along c", "lowest_plasmon_eV": 10.87, "interband_onset_eV": null, "reflectance_percent": {"450 nm": 56, "550 nm": 56, "633 nm": 54, "650 nm": 55}, "permittivity_at_633_nm": {"ε1": -2.1, "ε2": 12}, "dip_in_reflectance": {"wavelength_nm": 490, "reflectance_percent": 52}, "interband_ε2": {"0.5 eV": 70, "0.75 eV": 40, "1 eV": 24, "1.25 eV": 20, "1.5 eV": 18, "2 eV": 11, "3 eV": 13, "5 eV": 7.4}, "plasmonic_quality_−ε1/ε2_at_633_nm": 0.18, "colour_CIELAB": {"L*": 79, "a*": -1, "b*": 0, "C*": 1}, "sunlight_absorbed_by_an_opaque_piece_percent": 44, "daylight_through_a_10_nm_film_percent": 26, "width_of_hyperbolic_range_eV": 0.0, "absorption_of_a_small_sphere_in_water_um2_per_um3": {"400 to 700 nm": 12, "700 to 1350 nm": 4.7}, "mean_interband_ε2_from_800_to_2500_nm": 32}, "ground_state": {"method": "r²SCAN", "program": "dft", "energy_above_hull_meV_per_atom": 101, "magnetic_order": "none"}, "notes_on_the_results": {"notes": ["A reflectance is a flat surface's at normal incidence, and the colour is that of its mirror reflection in daylight. They and ε are means over polarisations. The film is free-standing, and the sunlight is AM1.5G. The sphere is far smaller than the wavelength, and a value for a range is a mean over photon energy. The dip is the lowest clear local minimum from 390 to 750 nm, and its place is only rough.", "The crystal is so anisotropic that the film is calculated from the whole tensor of ε, and not from its mean. The film's value is the daylight that passes through flat grains which are much wider than the wavelength, averaged over all their orientations, for unpolarised light that falls face on. A single crystal 10 nm thick would pass 23 to 31%, depending on its orientation. A film whose grains are far smaller than its thickness would pass 28%, by Bruggeman's effective medium. We haven't tested either model of the grains against a measured film, and grains of a size between them can give a value outside both.", "The free electrons' plasma energy is 4.19 eV (2.4 across c and 6.4 along c). The plasmon is given for light polarised along c, where the crystal conducts best. With the transitions between bands, the lowest plasmon lies at 10.87 eV, where that polarisation's ε₁ rises through zero and ε₂, with the free electrons' part, is 0.25.", "Up to 8 eV, the mean ε₂ of the transitions between bands has a local peak of 14 at 3.3 eV. For light polarised along c, the ε₂ of the transitions between bands is already over 1 at 0.3 eV, the lowest energy that is looked at, so no onset is given. A clear window, in which it stays under 1 just above the plasmon, is looked for only where the plasmon lies under 5 eV.", "At 633 nm, by axis, ε is 8.9 + 12i across c and −24 + 12i along c. Depending on the polarisation, it reflects 39% across c and 85% along c, a contrast of 46 points.", "The absorption of a small sphere of it in water has no strong, clear peak between 0.5 and 5 eV, but rises to 91 μm² per μm³ by 5 eV. The sphere's plasmon needs ε₁ near −3.5 and a small ε₂.", "From 0.82 eV to 3.64 eV, ε₁ is negative for one polarisation and positive for another. But to count as hyperbolic it has to be larger in size than ε₂ in both, and no such range is 0.05 eV wide. Within that stretch it comes nearest at 2.12 eV, where ε is 11 + 12i across c and −20 + 9.8i along c."]}, "run_times": {"this_property": ["r²SCAN single point with independent-particle optics (8 atoms, 360 k-points, 118 bands, k·p interpolation between the k-points): 67 s on 4 vCPUs (AMD EPYC)."]}}